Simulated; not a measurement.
{"formula": "AgMnCrS4", "space_group": "Imma", "property": "lattice thermal conductivity", "of": {"temperature_K": 600}, "method": {"name": "the phonons' Boltzmann equation with three-phonon, four-phonon and isotope scattering but none by electrons or spins, and wave-like tunnelling between branches, on forces from r²SCAN", "program": "The DFT code, phono3py 4.13 and FourPhonon 1.3, with our own scripts for the force constants", "known_error": "In our test on six metals, against the lattice's part in published calculations that have the electrons' scattering, three came within 15% and three were about 2 to 4 times too high, and four carbides and nitrides that we checked for their high values were 4 to 9 times too high."}, "notes": ["The crystal is taken as perfectly ordered, and any mixing of its elements on one kind of site, as in a solid solution, would usually lower the conductivity, and greatly if their masses differ widely.", "The conductivity is a mean over directions, for the perfect lattice as it is at 0 K, whether or not that survives to this temperature.", "The force constants were fitted to the forces in 100 randomly displaced supercells, without the long-range forces of Born charges, which need a gap.", "The forces are those of the ferromagnetic state that was calculated, at 0 K. Heat that the spins carry is left out, and so is their scattering of phonons. That scattering would lower the lattice's part, above all where the spins are disordered.", "In r²SCAN the crystal has no gap, or one of under 0.1 eV. Heat that electrons carry, which is most of a good metal's, is left out, and so is their scattering of phonons. In our test, InAs, InSb and black phosphorus, whose calculated gaps are under 0.1 eV, came within 13% of their measured conductivities. Cu, TiC and θ-TaN came within 15% of the lattice's part in published calculations that have that scattering, but W was 4 times as high. Al was about 2 to 3.5 times as high as published even without it. TiN, HfN, TaC and NbC, which were checked for their high values, were 4 to 9 times as high as published lattice parts.", "The strongest bonds set the cubic forces' share, which says little of a loosely held atom.", "The carriers' medians are weighted by the heat that each mode carries, and that of the free path needn't be the product of the other two. These medians follow whichever modes still carry the heat, so more scattering can raise them.", "Branches are counted from the lowest at each wavevector.", "The phonons' mesh has 490 wavevectors, and a listed mode's share of the heat is that of all its equivalent wavevectors together. The modes nearest Γ also stand for the longer waves that the mesh misses, so their shares, and those of the lowest frequencies, depend on the mesh.", "Tunnelling between branches is in the conductivity, and is left out of the shares of the heat and of the medians.", "An element's sites are numbered in the order in which the structure lists them.", "The heat capacity and the diffusivity too are the vibrations' alone.", "The supercells' electrons are smeared by 0.2 eV, which weakens any anomaly that comes from the Fermi surface.", "Wavevectors q are in the reciprocal axes of the conventional cell.", "The remaining notes are on the crystal's structure and ground state.", "Without a U, r²SCAN can turn an insulating sulfide or selenide with moments into a metal, as r²SCAN did GaV₄S₈ in our tests, though most such metals had no gap in HSE06 either.", "r²SCAN can give a metal moments that are too large, or that the real one lacks, and can choose the wrong order."], "values": {"conductivity_W_per_m_K": 2.7, "conductivity_by_axis_W_per_m_K": {"a": 2.5, "b": 3.0, "c": 2.8}, "isotopically_pure_conductivity_W_per_m_K": 2.7, "conductivity_in_100_nm_grains_W_per_m_K": 2.1, "conductivity_by_axis_within_one_100_nm_grain_W_per_m_K": {"a": 1.9, "b": 2.2, "c": 2.1}, "frequency_below_which_heat_is_carried_in_100_nm_grains_cm-1": {"50%": 56, "90%": 184}, "percent_of_heat_by_the_lowest_three_branches_in_100_nm_grains": 59, "lattice_thermal_diffusivity_mm2_per_s": 1.3, "isochoric_heat_capacity_MJ_per_m3_K": 2.16, "heat_carriers": {"median_free_path_nm": 22, "median_speed_km_per_s": 2.2, "median_lifetime_ps": 9.0, "percent_of_heat_capacity_that_carries_half_the_heat": 0.94}, "frequency_below_which_heat_is_carried_cm-1": {"50%": 47, "90%": 167}, "percent_of_heat_by_frequency_cm-1": {"0 to 25": 20, "25 to 50": 36, "50 to 75": 13, "75 to 100": 2, "100 to 125": 6, "125 to 150": 10, "150 to 175": 4, "175 to 200": 3, "200 to 225": 2, "over 225": 4}, "percent_of_heat_by_branch": {"1": 23, "2": 27, "3": 19, "4": 1, "5": 1, "6": 0, "7 to 42": 29}, "modes_that_carry_the_most_heat": [{"branch": 3, "at": "q = (0, 1/7, 0)", "equivalent_wavevectors": 2, "frequency_cm-1": 35, "speed_km_per_s": 5.0, "lifetime_ps": 33, "percent_of_heat": 4.0}, {"branch": 3, "at": "q = (0, 0, 1/5)", "equivalent_wavevectors": 2, "frequency_cm-1": 33, "speed_km_per_s": 4.8, "lifetime_ps": 28, "percent_of_heat": 3.1}, {"branch": 3, "at": "q = (1/7, 1/7, 0)", "equivalent_wavevectors": 4, "frequency_cm-1": 46, "speed_km_per_s": 4.6, "lifetime_ps": 13, "percent_of_heat": 2.2}, {"branch": 2, "at": "q = (1/7, 1/7, 1/5)", "equivalent_wavevectors": 8, "frequency_cm-1": 30, "speed_km_per_s": 2.5, "lifetime_ps": 23, "percent_of_heat": 2.2}, {"branch": 2, "at": "q = (0, 1/7, 0)", "equivalent_wavevectors": 2, "frequency_cm-1": 18, "speed_km_per_s": 2.6, "lifetime_ps": 60, "percent_of_heat": 2.0}, {"branch": 3, "at": "q = (1/7, 0, 0)", "equivalent_wavevectors": 2, "frequency_cm-1": 34, "speed_km_per_s": 4.9, "lifetime_ps": 18, "percent_of_heat": 2.0}, {"branch": 2, "at": "q = (0, 0, 1/5)", "equivalent_wavevectors": 2, "frequency_cm-1": 18, "speed_km_per_s": 2.7, "lifetime_ps": 55, "percent_of_heat": 1.9}, {"branch": 1, "at": "q = (1/7, 1/7, 1/5)", "equivalent_wavevectors": 8, "frequency_cm-1": 25, "speed_km_per_s": 2.3, "lifetime_ps": 24, "percent_of_heat": 1.9}], "heat_capacity_weighted_anharmonic_linewidth_percent_of_frequency": 2.5, "cubic_forces_at_classical_thermal_displacements_percent_of_harmonic": 25, "four_phonon_percent_of_heat_carrying_phonons_scattering": 13, "tunnelling_percent_of_conductivity": 10}, "structure": {"cell": {"a": 7.204, "b": 7.177, "c": 10.096}, "sites": [["Ag", "4e", 0, 0.25, 0.6218], ["Mn", "4c", 0.25, 0.25, 0.25], ["Cr", "4a", 0, 0, 0], ["S", "8h", 0, 0.0302, 0.2381], ["S", "8i", 0.2209, 0.25, 0.0156]], "relaxed_in": "r²SCAN", "starting_structure": "a guess, made by putting other elements into another crystal's structure, and relaxing or resizing it with learned potentials"}, "ground_state": {"method": "r²SCAN", "program": "dft", "energy_above_hull_meV_per_atom": 0, "magnetic_order": "ferromagnetic"}, "notes_on_the_results": {"notes": ["The conductivity would be 15% higher without four-phonon scattering, and unchanged in the relaxation-time approximation.", "Our own correction for the longest sound waves, which phono3py's mesh samples poorly, gives 13% of the conductivity.", "The grains' walls are taken to scatter every phonon. The conductivity in grains includes 0.27 W/(m K) of tunnelling, which was calculated again with the walls' scattering added to the modes' widths. The values by axis within one grain include tunnelling.", "Tunnelling isn't calculated again for the mean values without four-phonon scattering and with one isotope of each element, but is held at 0.27 W/(m K).", "By the fitted force constants, the lowest optical mode at Γ is 83 cm⁻¹, moving the atoms mostly along b, with 95% of its kinetic energy on Ag; and the lowest mode of the waves that double the cell, at q = (1/2, 0, 1/2), is 48 cm⁻¹, moving the atoms mostly along b, with 43% of its kinetic energy on Ag, 31% on S (18% on S2 and 12% on S1) and 17% on Cr. A mode can be low because its atoms are heavy, so these shares needn't show which atom is held most loosely.", "A separate calculation of its harmonic spectrum, by frozen waves, found no imaginary mode at its own wavevectors."]}, "run_times": {"this_property": ["Drawing of randomly displaced supercells: 1 s on 4 vCPUs (AMD EPYC).", "r²SCAN single point, 104 runs (spin-polarised): from 25 s (42 atoms, 24 k-points) to 3.5 min (70 atoms, 50 k-points) on 16 vCPUs, summing to 1.9 h.", "phono3py and FourPhonon, phonon Boltzmann transport with three-phonon scattering and randomly sampled four-phonon processes, after a fit of force constants to given forces (14 atoms, 490 three-phonon q-points): 2.7 min on 16 vCPUs (AMD EPYC).", "Together these used 31 vCPU-hours."]}}